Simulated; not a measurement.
{"formula": "MnTaWO6", "space_group": "P4_2nm", "property": "magnetic ordering temperature, exchange couplings and magnons", "method": {"name": "r²SCAN linear response, with a classical Monte Carlo", "program": "The DFT code and UppASD 6.0.2"}, "notes": ["The spins are turned slightly, with all the electrons free to relax, and the energy is mapped on E = −Σ J e·e over pairs of unit vectors, so a positive J favours parallel spins.", "The magnons are from linear spin-wave theory without anisotropy.", "The response leaves out the U with which the crystal was relaxed.", "The Curie–Weiss temperature is much rougher than an ordering temperature, and can have the wrong sign where couplings compete.", "A coupling's neighbours are the number of such pairs that an atom of its first site has, on average.", "The values leave out spin–orbit coupling.", "The remaining notes are on the crystal's structure and ground state.", "The gap in r²SCAN+U may be too narrow, but a U on Mo or W can also open a gap in a crystal that is really a metal.", "The magnetic orders were compared without spin–orbit coupling, which is strong on W, and can change which is lowest.", "r²SCAN+U can choose the wrong magnetic order, or give one to a crystal that really has none."], "caution": "The crystal's structure or ground state is in some doubt; see the notes after the results.", "values": {"neel_temperature_K": 149, "mean_field_temperature_K": 240, "curie_weiss_temperature_K": -41, "model_keeps_the_order": true, "magnon_bandwidth_meV": 143, "fastest_magnon_speed_km_per_s": 8.0, "slowest_magnon_speed_km_per_s": 5.8, "mean_spins_with_what_they_induce_μB": {"Mn": 4.8, "W": 0.95}, "chief_couplings": [{"pair": "Mn–W", "distance_Å": 3.13, "neighbours": 1, "spins": "opposed", "J_meV": -24.4}, {"pair": "Mn–W", "distance_Å": 3.69, "neighbours": 2, "spins": "opposed", "J_meV": -12.4}, {"pair": "Mn–W", "distance_Å": 3.69, "neighbours": 2, "spins": "parallel", "J_meV": 7.8}, {"pair": "W–W", "distance_Å": 4.72, "neighbours": 4, "spins": "opposed", "J_meV": 0.8}, {"pair": "W–W", "distance_Å": 5.78, "neighbours": 4, "spins": "opposed", "J_meV": 0.5}, {"pair": "W–W", "distance_Å": 5.78, "neighbours": 4, "spins": "parallel", "J_meV": 0.1}, {"pair": "W–W", "distance_Å": 6.67, "neighbours": 2, "spins": "parallel", "J_meV": 1.5}, {"pair": "W–W", "distance_Å": 6.67, "neighbours": 2, "spins": "parallel", "J_meV": 0.0}, {"pair": "Mn–Mn", "distance_Å": 5.78, "neighbours": 8, "spins": "half opposed", "J_meV": 0.9}, {"pair": "Mn–Mn", "distance_Å": 6.67, "neighbours": 2, "spins": "parallel", "J_meV": -2.3}, {"pair": "Mn–Mn", "distance_Å": 6.67, "neighbours": 2, "spins": "parallel", "J_meV": -0.9}]}, "structure": {"cell": {"a": 4.717, "c": 9.438}, "sites": [["Mn", "2a", 0, 0, 0], ["Ta", "2a", 0, 0, 0.3395], ["W", "2a", 0, 0, 0.6681], ["O", "4c", 0.1873, 0.1873, 0.5009], ["O", "4c", 0.2081, 0.2081, 0.8233], ["O", "4c", 0.2141, 0.2141, 0.1831]], "relaxed_in": "r²SCAN+U (U = 1.7 eV on Mn and 3 eV on W)", "starting_structure": "a calculated one from the Alexandria database"}, "ground_state": {"method": "r²SCAN+U", "program": "dft", "energy_above_hull_meV_per_atom": 28, "magnetic_order": "antiferromagnetic"}, "notes_on_the_results": {"notes": ["In this calculation it is an insulator.", "All of one atom's couplings add up to: Mn +59.1, W +64.9 meV. In such a sum each counts as positive where it favours this order. The model fades them out between 7 and 14 Å, and each sum is of the faded ones, though the chief couplings are given whole. In the model, parallel spins lie 45 meV per spin above this order, with the structure held.", "In the model this order is stable against every small turn, so no spiral, canting or other order lies lower.", "The response is on a k-mesh of 75 points, with a smearing of 0.05 eV.", "Moments on 4d and 5d elements, here W, often shrink when they're turned far, which this model leaves out.", "With the same couplings, quantum spins that all had one S would have mean-field and Curie–Weiss temperatures (S + 1)/S times as large as these classical ones. But the model's moments differ in size, and if the real spins do too, no such factor holds.", "For Cr, Mn, Fe and Ni, r²SCAN's couplings are usually too strong (judging by Alaei et al., arXiv:2504.15764). Classical spins order too low, which partly hides that in the temperature.", "The remaining notes are on the crystal's structure and ground state.", "The ground state's band edges weren't searched for again with spin–orbit coupling, so its gap with that may be too wide."]}, "run_times": {"this_property": ["r²SCAN single point (36 atoms, 32 k-points, spin-polarised, light settings): 60 s on 4 vCPUs (AMD EPYC).", "r²SCAN single point with exchange couplings (36 atoms, 75 k-points, spin-polarised): 17 min on 16 vCPUs (Intel Xeon).", "UppASD, classical Heisenberg Monte Carlo temperature scan with the model's ground state and spin waves (8 spins and 836 couplings per cell, supercells of some thousands of spins): 2.6 min on 2 vCPUs (AMD EPYC).", "Together these used 4.7 vCPU-hours."]}}